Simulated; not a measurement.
{"formula": "AgF2", "space_group": "Cmce", "property": "refractive index and optical absorption", "method": {"name": "r²SCAN+rVV10 by independent particles, moved to HSE06's gap, without excitons, local fields, phonons or spin–orbit coupling", "program": "dft", "known_error": "We have no test on magnets, and in our tests on 54 other crystals with direct gaps over 1.2 eV, it missed the refractive index measured below the gap by 3% on average."}, "notes": ["The onsets share the error of HSE06's gap. We have no test on such magnets, and in our tests on 44 magnetic insulators of 3d metals HSE06 missed the measured gap by 0.7 eV on average.", "Coordinates of k are in the reciprocal axes of the conventional cell.", "The remaining notes are on the crystal's structure and ground state.", "Without a U, the gap in r²SCAN+rVV10 of a compound with moments on an open d shell can be several times too narrow.", "r²SCAN+rVV10 can choose the wrong magnetic order, or give one to a crystal that really has none."], "caution": "Some of these results are doubtful; see the notes after them.", "values": {"refractive_index_at_long_wavelengths": 2.13, "electronic_permittivity": 4.53, "refractive_index_at_589_nm": 2.45, "refractive_index_at_589_nm_by_polarisation": {"along a": 2.81, "along b": 1.77, "along c": 2.65}, "birefringence_at_long_wavelengths": 0.659, "birefringence_at_589_nm": 1.045, "abbe_number": null, "onset_of_direct_absorption_at_1_per_μm_eV": 2.75, "onset_above_band_gap_eV": 0.12, "onset_of_direct_absorption_at_10_per_μm_eV": 2.76, "direct_absorption_at_589_nm_per_μm": 0, "efficiency_of_an_ideal_solar_cell_0.5_μm_thick_by_direct_absorption_percent": 7.6}, "structure": {"cell": {"a": 5.626, "b": 5.624, "c": 5.147}, "sites": [["Ag", "4a", 0, 0, 0], ["F", "8e", 0.25, 0.1529, 0.25]], "relaxed_in": "r²SCAN+rVV10", "starting_structure": "a calculated one from the Alexandria database"}, "ground_state": {"method": "r²SCAN+rVV10", "program": "dft", "energy_above_hull_meV_per_atom": 0, "magnetic_order": "antiferromagnetic"}, "notes_on_the_results": {"notes": ["Every transition is moved up by 1.78 eV, which makes the least direct gap 2.75 eV, as in HSE06. The band gap in HSE06 is 2.63 eV, and without phonons nothing is absorbed between the two.", "The transition across r²SCAN+rVV10's least direct gap, at a point near k = (0.57, 0.29, 0.38), is weak: its Kane energy 2|p|²/m is 0.03 eV, as a mean over polarisations (0.07 along a, 0.00 along b and 0.01 along c). No transition at that point up to 3.0 eV higher has a mean Kane energy of 1 eV. But absorption is strong just above that gap, so the transition across the least direct gap doesn't describe the edge.", "The polarisations' onsets lie close together: their spread, from where one reaches 1 per μm to where all do, is 0.01 eV.", "Up to 10 eV, the mean ε₂, smoothed by 0.1 eV, has 5 peaks, of which the lowest in energy and the most prominent are 14 at 3.0 eV, 3.0 at 3.7 eV, 4.7 at 4.6 eV and 1.7 at 6.9 eV.", "The mean index rises by 0.5568 from 656 to 486 nm, for an Abbe number of 2.6, which doesn't count, since the crystal absorbs at or near those wavelengths.", "Sunlight (AM1.5G) offers 4.7 mA/cm² above the band gap of 2.63 eV, of which a film 500 nm thick on a mirror, with no reflection at its front, absorbs 3.5 by direct transitions. With only the radiative loss of a perfect absorber with that gap, a film's efficiency would be 7.6%. That is as uncertain as the absorption near the edge.", "The shift exceeds the gap that it corrects, so the strength of the absorption near the edge is uncertain. Where that absorption is strong, the index is uncertain too, even at long wavelengths. In a magnet one shift for all transitions is crude, and those within an ion's own shell, which colour many such crystals, are missing.", "The remaining notes are on the crystal's structure and ground state.", "The crystal's relaxation began in space group Pbcn with 12 atoms in the primitive cell, and ended within 0.03 Å of the higher symmetry of space group Cmce."]}, "run_times": {"this_property": ["HSE06 single point with band energies (6 atoms, 108 k-points, bands at 6 k-points, spin-polarised): 22 s on 16 vCPUs (AMD EPYC).", "r²SCAN+rVV10 single point with independent-particle optics (6 atoms, 500 k-points, 52 bands, k·p interpolation between the k-points, spin-polarised): 26 s on 16 vCPUs (AMD EPYC).", "r²SCAN+rVV10 single point with independent-particle optics (6 atoms, 500 k-points, 1 k-point for the optics, 9 empty bands, spin-polarised): 20 s on 16 vCPUs (AMD EPYC).", "Together these used 18 vCPU-minutes."]}}